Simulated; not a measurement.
{"formula": "HfTiB3", "space_group": "Cmcm", "property": "optical response and colour of a metal", "method": {"name": "r²SCAN", "program": "our DFT code", "known_error": "In our tests on 21 metals, its reflectance near 633 nm missed the measured one by 4 percentage points in the median, but by 19 to 28 in copper, TiN and AuAl₂, and in an earlier test by 38 in VN."}, "notes": ["The spectrum is that of independent particles, without local fields or spin–orbit coupling. The free electrons' damping isn't calculated, but taken as 0.1 eV. The transitions between bands are smeared by 0.1 eV, and their lifetimes, which would smooth peaks and dips, are left out.", "A reflectance is a flat surface's at normal incidence, and the colour is that of its mirror reflection in daylight. They and ε are means over polarisations. The film is free-standing and has that mean ε, and the sunlight is AM1.5G. The sphere is far smaller than the wavelength, and a value for a range is a mean over photon energy.", "The lowest plasmon is taken as the first energy at which ε₁ rises through zero with an ε₂ under 2, or under 5 if that zero is sharp. The strongest peak of energy loss can lie far higher. Over 8 eV ε₁ often grazes zero, so the plasmon can be many eV wide, and another zero could have counted. Its energy hasn't been tested against measurement."], "structure": {"cell": {"a": 3.39, "b": 19.376, "c": 3.105}, "sites": [["Hf", "4c", 0, 0.0709, 0.25], ["Ti", "4c", 0, 0.7946, 0.25], ["B", "4c", 0, 0.3811, 0.25], ["B", "4c", 0, 0.4766, 0.25], ["B", "4c", 0, 0.6673, 0.25]], "relaxed_in": "r²SCAN", "starting_structure": "a guess, made by putting other elements into another crystal's structure, and relaxing or resizing it with learned potentials"}, "values": {"unscreened_plasma_energy_of_free_electrons_eV": 4.12, "least_unscreened_plasma_energy_over_polarisations_eV": 3.55, "polarisation_of_plasmon_and_onset": "along c", "lowest_plasmon_eV": 21.97, "interband_onset_eV": null, "reflectance_percent": {"450 nm": 49, "550 nm": 47, "633 nm": 47, "650 nm": 47}, "permittivity_at_633_nm": {"ε1": 7.2, "ε2": 18}, "interband_ε2": {"0.5 eV": 25, "0.75 eV": 28, "1 eV": 26, "1.25 eV": 20, "1.5 eV": 19, "2 eV": 18, "3 eV": 16, "5 eV": 9.0}, "colour_CIELAB": {"L*": 75, "a*": 0, "b*": -1, "C*": 1}, "sunlight_absorbed_by_an_opaque_piece_percent": 48, "daylight_through_a_10_nm_film_percent": 24, "width_of_hyperbolic_range_eV": 0.0, "absorption_of_a_small_sphere_in_water_um2_per_um3": {"400 to 700 nm": 12, "700 to 1350 nm": 5.8}, "mean_interband_ε2_from_800_to_2500_nm": 24}, "ground_state": {"method": "r²SCAN", "program": "our DFT code", "energy_above_hull_meV_per_atom": 7, "magnetic_order": "none"}, "repeats": [{"of": "a metal's optical spectrum", "report": ["Where the record gives no value, any figure that this repeat has for it isn't a value either.", "Optical spectrum by independent particles, in VASP with r²SCAN, on the structure that r²SCAN relaxed in our DFT code, without local fields or spin–orbit coupling. It takes from our DFT code what the highest bands add to ε₁. The free electrons' damping isn't calculated, but taken as 0.1 eV. VASP smears the transitions by 0.25 eV, against 0.1 in our DFT code, so more of the lowest ones' absorption can show at 0.5 eV.", "The free electrons' plasma energy is 4.00 eV (3.4 along a, 3.6 along b and 4.8 along c). The plasmon is given for light polarised along c, where the crystal conducts best. That polarisation's ε₁ first rises through zero at 1.22 eV, but with an ε₂ of 19 that is too damped to count as a plasmon. The lowest zero that is sharp, or has little loss, is the plasmon at 21.84 eV.", "The transitions between bands give a mean ε₂ of 30 at 0.5 eV, 27 at 1 eV, 18 at 2 eV, 16 at 3 eV and 9.0 at 5 eV. For light polarised along c, their ε₂ is already over 1 at 0.3 eV, the lowest energy that is looked at, so no onset is given. A clear window, in which it stays under 1 just above the plasmon, is looked for only where the plasmon lies under 5 eV.", "At 633 nm (1.96 eV) the mean ε is 6.9 + 18i, which carries no surface plasmon at this wavelength, so that the quality −ε₁/ε₂ counts as 0, and a flat surface reflects 48%, as a mean over polarisations.", "It reflects 48% at 450 nm, 48% at 550 nm and 48% at 650 nm. In daylight that is a lightness L* of 75, with a* = 0 (red is positive and green negative) and b* = 0 (yellow is positive and blue negative), for a chroma of 0.", "An opaque piece absorbs 48% of sunlight (AM1.5G), and a free film 10 nm thick, with its ε averaged over directions, would pass 24% of daylight.", "A sphere of it in water, far smaller than the wavelength, has a cross-section for absorption, in μm² for each μm³, of 12 from 400 to 700 nm and 5.8 from 700 to 1350 nm, as means over photon energy. It has no strong, clear peak between 0.5 and 5 eV, but rises to 49 by 5 eV. The sphere's plasmon needs ε₁ near −3.5 and a small ε₂.", "From 800 to 2500 nm the transitions between bands give a mean ε₂ of 25. Within that range their ε₂ is 30 at 0.5 eV, 30 at 0.75 eV, 27 at 1 eV, 22 at 1.25 eV and 19 at 1.5 eV.", "From 6.12 eV to 8 eV, the highest that is looked at, ε₁ is negative for one polarisation and positive for another, and that is the widest of several such stretches. But to count as hyperbolic it has to be larger in size than ε₂ in both, and no such range is 0.05 eV wide. Within that stretch it comes nearest at 7.99 eV, where ε is −0.85 + 7.2i along a, 1.9 + 6.0i along b and 1.1 + 5.7i along c.", "These values are from the mean of the spectra on several k-meshes, whose plasma energies are 4.0, 4.0 and 4.0 eV."]}], "notes_on_the_results": {"notes": ["The free electrons' plasma energy is 4.12 eV (3.5 along a, 3.8 along b and 4.9 along c). The plasmon is given for light polarised along c, where the crystal conducts best. That polarisation's ε₁ first rises through zero at 1.21 eV, but with an ε₂ of 19 that is too damped to count as a plasmon. The lowest zero that is sharp, or has little loss, is the plasmon at 21.97 eV.", "For light polarised along c, the ε₂ of the transitions between bands is already over 1 at 0.3 eV, the lowest energy that is looked at, so no onset is given. A clear window, in which it stays under 1 just above the plasmon, is looked for only where the plasmon lies under 5 eV.", "At 633 nm, depending on the polarisation, it reflects 47% along a, 46% along b and 49% along c, a contrast of 3 points.", "The absorption of a small sphere of it in water has no strong, clear peak between 0.5 and 5 eV, but rises to 49 μm² per μm³ by 5 eV. The sphere's plasmon needs ε₁ near −3.5 and a small ε₂.", "From 6.13 eV to 8 eV, the highest that is looked at, ε₁ is negative for one polarisation and positive for another, and that is the widest of several such stretches. But to count as hyperbolic it has to be larger in size than ε₂ in both, and no such range is 0.05 eV wide. Within that stretch it comes nearest at 7.99 eV, where ε is −0.75 + 7.3i along a, 2.2 + 6.0i along b and 1.1 + 5.8i along c."]}, "run_times": {"this_property": ["Our DFT code, r²SCAN single point with independent-particle optics (10 atoms, 640 k-points, 320-point k-mesh for the optics, 103 bands, k·p interpolation between the k-points): 84 s on 4 vCPUs (AMD EPYC)."]}}